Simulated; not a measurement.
{"formula": "Zr2RhAl3", "space_group": "P6_3/mmc", "property": "electric field gradients and quadrupole couplings", "method": {"name": "r²SCAN", "program": "dft", "known_error": "In our tests on 74 crystals, none a known magnet or with a U, 83 quadrupole couplings lay typically 10% from the measured ones, but small ones can be far off, and in four salts with nearly degenerate d orbitals Fe's Mössbauer splittings were mostly 1.6 to 3 times too large."}, "notes": ["The gradients are for atoms at rest. Vzz is the tensor's principal value of largest size. A coupling is the size of eQVzz/h, for the isotope's tabulated quadrupole moment Q (Stone, IAEA, INDC(NDS)-0833, 2021).", "The gradients are those of the magnetic state, whose order, uneven filling of the orbitals or slight distortion can give a site a gradient or an asymmetry that the structure's symmetry forbids. Where it makes a site's atoms differ, the largest is given. An NQR line leaves out the hyperfine field of that order, which would split it.", "The remaining notes are on the crystal's structure and ground state.", "r²SCAN can give a metal moments that are too large, or that the real one lacks, and can choose the wrong order."], "caution": "Some of these results are doubtful; see the notes after them.", "values": {"sites": {"Zr": {"Vzz_1e21_V_per_m2": 2.52, "asymmetry": 0.0, "isotope": "91Zr", "quadrupole_coupling_size_MHz": 10.7, "highest_NQR_line_MHz": 3.22}, "Rh": {"Vzz_1e21_V_per_m2": 3.0, "asymmetry": 0.0}, "Al": {"Vzz_1e21_V_per_m2": -1.51, "asymmetry": 0.29, "Vzz_axis": "along c", "isotope": "27Al", "quadrupole_coupling_size_MHz": 5.35, "highest_NQR_line_MHz": 1.58}}}, "structure": {"cell": {"a": 5.326, "c": 8.359}, "sites": [["Zr", "4f", "1/3", "2/3", 0.0637], ["Rh", "2a", 0, 0, 0], ["Al", "6h", 0.833, 0.666, 0.25]], "relaxed_in": "r²SCAN", "starting_structure": "a calculated one from the Alexandria database"}, "ground_state": {"method": "r²SCAN", "program": "dft", "energy_above_hull_meV_per_atom": 0, "magnetic_order": "ferromagnetic"}, "notes_on_the_results": {"notes": ["By Löwdin's projections, Al's p orbital along the axis of Vzz holds 0.92 electrons, and the two across it 0.76 each on average. These counts move charge from anions to cations, so they compare only between sites with like neighbours, and to about 0.03 electron. In our tests an imbalance of under 0.2 electron followed the gradient poorly.", "At Zr and Rh, a coarser mesh of k-points may change the gradient by up to a quarter, or by 0.04 × 10²¹ V/m² where it is small."]}, "run_times": {"this_property": ["r²SCAN single point with electric field gradients, 2 runs (12 atoms, spin-polarised): 21 s (600 k-points) and 29 s (1,152 k-points) on 16 vCPUs (AMD EPYC).", "r²SCAN single point (12 atoms, 600 k-points, spin-polarised): 25 s on 16 vCPUs (AMD EPYC).", "Together these used 20 vCPU-minutes."]}}